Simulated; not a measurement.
{"formula": "Mo4Rh3Pt2", "space_group": "C2/m", "property": "optical response and colour of a metal", "method": {"name": "r²SCAN", "program": "dft", "known_error": "In our tests on 21 metals, its reflectance near 633 nm missed the measured one by 4 percentage points in the median, but by 19 to 28 in copper, TiN and AuAl₂, and in an earlier test by 38 in VN."}, "notes": ["The spectrum is that of independent particles, without local fields or spin–orbit coupling. The free electrons' damping isn't calculated, but taken as 0.1 eV. The transitions between bands are smeared by 0.1 eV, and their lifetimes, which would smooth peaks and dips, are left out.", "A reflectance is a flat surface's at normal incidence, and the colour is that of its mirror reflection in daylight. They and ε are means over polarisations. The film is free-standing and has that mean ε, and the sunlight is AM1.5G. The sphere is far smaller than the wavelength, and a value for a range is a mean over photon energy.", "The lowest plasmon is taken as the first energy at which ε₁ rises through zero with an ε₂ under 2, or under 5 if that zero is sharp. The strongest peak of energy loss can lie far higher. Over 8 eV ε₁ often grazes zero, so the plasmon can be many eV wide, and another zero could have counted. Its energy hasn't been tested against measurement."], "structure": {"cell": {"a": 8.829, "b": 3.89, "c": 8.238, "beta": 110.41}, "sites": [["Mo", "4i", 0.0085, 0, 0.3391], ["Mo", "4i", 0.3335, 0, 0.1132], ["Rh", "2a", 0, 0, 0], ["Rh", "4i", 0.3346, 0, 0.4409], ["Pt", "4i", 0.3328, 0, 0.7837]], "relaxed_in": "r²SCAN", "starting_structure": "a calculated one from the Alexandria database"}, "values": {"unscreened_plasma_energy_of_free_electrons_eV": 4.8, "least_unscreened_plasma_energy_over_polarisations_eV": 4.26, "polarisation_of_plasmon_and_onset": "in the direction in which the crystal conducts best", "lowest_plasmon_eV": 12.71, "interband_onset_eV": null, "reflectance_percent": {"450 nm": 66, "550 nm": 65, "633 nm": 66, "650 nm": 67}, "permittivity_at_633_nm": {"ε1": -6.0, "ε2": 39}, "interband_ε2": {"0.5 eV": 138, "0.75 eV": 93, "1 eV": 66, "1.25 eV": 54, "1.5 eV": 48, "2 eV": 38, "3 eV": 28, "5 eV": 8.8}, "plasmonic_quality_−ε1/ε2_at_633_nm": 0.15, "colour_CIELAB": {"L*": 85, "a*": 1, "b*": -1, "C*": 1}, "sunlight_absorbed_by_an_opaque_piece_percent": 30, "daylight_through_a_10_nm_film_percent": 10, "width_of_hyperbolic_range_eV": 0.0, "absorption_of_a_small_sphere_in_water_um2_per_um3": {"400 to 700 nm": 7.5, "700 to 1350 nm": 2.8}, "mean_interband_ε2_from_800_to_2500_nm": 74}, "ground_state": {"method": "r²SCAN", "program": "dft", "energy_above_hull_meV_per_atom": 61, "magnetic_order": "none"}, "notes_on_the_results": {"notes": ["The free electrons' plasma energy is 4.80 eV (5.4 along b, 4.7 nearly perpendicular to the bc plane and 4.3 at 8° from c). The plasmon is given for light polarised in the direction in which the crystal conducts best. That polarisation's ε₁ first rises through zero at 1.48 eV, but with an ε₂ of 49 that is too damped to count as a plasmon. The lowest zero that is sharp, or has little loss, is the plasmon at 12.71 eV.", "For light polarised in the direction in which the crystal conducts best, the ε₂ of the transitions between bands is already over 1 at 0.3 eV, the lowest energy that is looked at, so no onset is given. A clear window, in which it stays under 1 just above the plasmon, is looked for only where the plasmon lies under 5 eV.", "At 633 nm, by axis, ε is −10 + 40i at 48° from c, −8.0 + 43i along b and 0.31 + 34i at 27° from a. Depending on the polarisation, the reflectance runs from 62 to 69%, a contrast of 7 points.", "The absorption of a small sphere of it in water has no strong, clear peak between 0.5 and 5 eV, but rises to 46 μm² per μm³ by 5 eV. The sphere's plasmon needs ε₁ near −3.5 and a small ε₂.", "From 1.93 eV to 2.50 eV, ε₁ is negative for one polarisation and positive for another, and that is the widest of several such stretches. But to count as hyperbolic it has to be larger in size than ε₂ in both, and no such range is 0.05 eV wide. Within that stretch it comes nearest at 2.36 eV, where ε is −10 + 39i at 50° from c and 2.2 + 32i at 29° from a."]}, "run_times": {"this_property": ["r²SCAN single point with independent-particle optics (9 atoms, 480 k-points, 240-point k-mesh for the optics, 160 bands, k·p interpolation between the k-points): 4.4 min on 4 vCPUs (Intel Xeon)."]}}